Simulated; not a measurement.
{"formula": "Rb3BiNp2Te6", "space_group": "C2/m", "property": "effective masses", "method": {"name": "r²SCAN+rVV10 without spin–orbit coupling or phonons, as the bare bands' conductivity masses, averaged over each edge's carriers at 300 K", "program": "The DFT code and BoltzTraP2 26.3.1"}, "notes": ["A carrier's mass is the harmonic mean over directions.", "The distance to the next band is the least at one k-point, among the states within 0.1 eV of the edge.", "The masses are averaged over magnetic domains.", "The moments are held in their order, which a real crystal may have lost at 300 K. Another order, even of nearly the same energy, can halve or double a heavy mass.", "In reality an actinide's 5f bands are much changed by spin–orbit coupling and by correlation, which are left out, so the figures for any edge that is made of them are only a rough guide.", "The remaining notes are on the crystal's structure and ground state.", "A partly filled 5f shell has several states in r²SCAN, and a calculation can end in one that is up to 0.1 eV per atom above the lowest, with another gap and another ranking of the magnetic orders.", "The ground state's moments on neptunium are the spins alone, without the orbital moments that spin–orbit coupling brings. The real moments on neptunium, and their order, may be quite different, or they may vanish.", "The ground state's band edges weren't searched for again with spin–orbit coupling, so its gap with that may be too wide. The ground state's two gaps alone don't show whether spin–orbit coupling has inverted the bands.", "With moments on an open 5f shell, the gap in r²SCAN+rVV10 was typically one to two thirds of HSE06's in our tests, both without spin–orbit coupling, which may narrow them.", "With spin–orbit coupling a gap in r²SCAN+rVV10 is usually too narrow, unless the bands are inverted, so it needn't be nearer the real one than the gap without.", "r²SCAN+rVV10 can choose the wrong magnetic order, or give one to a crystal that really has none."], "caution": "Some of these results are doubtful; see the notes after them.", "values": {"electron_mass_mₑ": 7.2, "electron_masses_by_direction_mₑ": {"along b": 5.1, "at 8° from a": 6.0, "at 8° from the normal to the ab plane": 18}, "electron_density_of_states_mass_mₑ": 6.1, "effective_density_of_conduction_states_at_300_K_per_cm3": 3.8e+20, "distance_to_the_next_conduction_band_of_its_spin_eV": 0.0, "hole_mass_mₑ": 11, "hole_masses_by_direction_mₑ": {"along b": 6.3, "along a": 12, "normal to the ab plane": 34}, "hole_density_of_states_mass_mₑ": 7.2, "effective_density_of_valence_states_at_300_K_per_cm3": 4.8e+20, "distance_to_the_next_valence_band_of_its_spin_eV": 0.05}, "structure": {"cell": {"a": 7.967, "b": 13.865, "c": 8.836, "beta": 107.67}, "sites": [["Rb", "2a", 0, 0, 0], ["Rb", "4g", 0, 0.3332, 0], ["Bi", "2d", 0, 0.5, 0.5], ["Np", "4h", 0, 0.1662, 0.5], ["Te", "4i", 0.2364, 0, 0.706], ["Te", "8j", 0.2344, 0.3341, 0.7057]], "relaxed_in": "r²SCAN+rVV10", "starting_structure": "a calculated one from the Alexandria database"}, "ground_state": {"method": "r²SCAN+rVV10", "program": "dft", "energy_above_hull_meV_per_atom": 6, "magnetic_order": "antiferromagnetic"}, "notes_on_the_results": {"notes": ["Spin–orbit coupling, which is left out, takes much of r²SCAN+rVV10's gap, so the real masses may be far from these, and even several times lighter.", "The magnetic cell is twice as large as the crystal's primitive cell. That folds the bands, so the next band can be the same one, brought from another wavevector.", "A check of the slopes at some points suggests that the interpolation makes the electrons about 10% too heavy.", "The remaining notes are on the crystal's structure and ground state.", "In its magnetic order, a distortion strains the crystal by up to 0.5% and shifts atoms by up to 0.01 Å, which is averaged out in the structure that is given."], "on_the_method": {"known_error": "We have no test on magnets or on bands as narrow as its electrons' and holes', whose masses depend strongly on the functional, and whose real carriers often hop as small polarons."}}, "run_times": {"this_property": ["r²SCAN+rVV10 single point with band energies, 6 runs (24 atoms, 64 k-points, spin-polarised): from 11 min (bands at 1 k-point) to 27 min (bands at 320 k-points) on 16 vCPUs (Intel Xeon), summing to 1.9 h.", "BoltzTraP2, band interpolation and Boltzmann transport (24 atoms, 34 bands, 507 irreducible k-points): 8 s on 4 vCPUs (Intel Xeon).", "Together these used 31 vCPU-hours."]}}